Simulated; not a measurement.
{"material": "amorphous Sb₂₄Se₂₈Te₂₈S₂₀", "family": "infrared chalcogenide glasses", "design": {"base": "Se", "second": "Te", "second_percent": 28, "third": "S", "third_percent": 20, "fourth": "Sb", "fourth_percent": 24}, "nominal_atomic_percent": {"S": 20.0, "Sb": 24.0, "Se": 28.0, "Te": 28.0}, "method": "One cell of this glass. A learned potential (a NEP) made a melt of about 100 atoms at 1400 K. The DFT code then cooled it on r²SCAN+rVV10's own forces, from 1200 to 300 K at 14 K/ps under 0.3 GPa, at Γ, with large-core PAW datasets, a cutoff of 300 eV, a smearing of 0.15 eV, steps of 7 fs and a loose convergence of the electrons. It then relaxed the atoms and the volume at 0 K, with its usual datasets. One cell's values scatter about the glass's. The load was chosen to bring six trial glasses near their measured densities when a learned potential cooled them. So fast a quench leaves more disorder than a real glass has, and the composition may really crystallise or unmix. The DFT code calculated the cells in r²SCAN+rVV10 at Γ, without spin. A cell counts as relaxed if no force is over 0.15 eV/Å. A learned potential proposes how the ions follow a strain or a field, and directions in which it slides are pinned. That can leave one cell's modulus a fifth too high. The moduli are Voigt's averages, an upper bound. Neighbours are counted within 0.4 Å of the sum of their covalent radii but not across four-membered rings, and their means are over the atoms. The mean bond length averages each kind of bond's median. The formation energy is from the elements' crystals, in the same build and at the same cutoff but on their own k-meshes, with no correction. The electrons' responses are plain r²SCAN's. ε∞ and the Born charges are by perturbation theory, on a shifted 2×2×2 mesh. The spectrum is the DFT code's, of independent electrons on a 2×2×2 mesh, with the empty bands raised by HSE06's shift. Tauc's line is fitted where α is 100,000 to 400,000 per cm. The index is at 1550 nm, from that spectrum alone. The index leaves out the defects' absorption, below the Tauc gap or under 0.25 eV in r²SCAN. From that cut up to the foot of the range of Tauc's fit, or to 0.2 eV above the cut if that is higher, ε₂ is capped by a curve of Tauc's form, (1 − cut/E)², which is scaled to meet the spectrum there, so that ε₂ falls to zero with no step. That shape is a choice. The cut, and the share of ε₂ that the cap keeps, are the whole glass's. A nearly gapless cell's index can be a fifth from the others'. In plain r²SCAN this cell's gap is 1.00 eV at Γ, but 0.87 eV on the spectrum's mesh, so a gap at Γ overstates its band gap.", "check_against_measurements": "None of these values has been checked against measurements.", "atoms_in_the_cell": {"S": 20, "Sb": 24, "Se": 28, "Te": 28}, "density_g_per_cm3": 4.826, "youngs_modulus_gpa": null, "mean_coordination": 2.36, "mean_bond_length_angstrom": 2.604, "formation_energy_ev_per_atom": -0.052, "static_dielectric_constant": 23.079, "refractive_index": 3.271, "tauc_gap_ev": 1.15, "bulk_modulus_gpa": null, "shear_modulus_gpa": null, "electronic_dielectric_constant": 10.471, "hse06_gap_between_levels_at_gamma_ev": 1.388, "failures": [], "structure_relaxed_by_dft": {"cubic_cell_side_angstrom": 14.761, "positions_angstrom": {"S": [[1.721, 7.49, 10.099], [2.388, 2.875, 4.309], [0.913, 14.349, 4.002], [14.663, 8.74, 6.546], [3.781, 14.284, 14.336], [12.137, 2.098, 0.259], [5.131, 8.374, 2.371], [12.347, 10.182, 9.168], [5.161, 11.394, 7.067], [8.235, 12.216, 2.954], [4.974, 6.878, 11.146], [11.727, 11.267, 5.6], [9.104, 10.866, 14.009], [11.372, 3.53, 9.503], [0.842, 10.805, 11.364], [4.585, 5.847, 5.391], [2.026, 10.842, 8.247], [13.054, 1.398, 11.521], [8.359, 2.903, 7.632], [8.096, 1.003, 4.307]], "Sb": [[12.063, 12.206, 7.811], [3.896, 12.168, 9.12], [11.101, 2.389, 2.475], [3.51, 9.702, 0.921], [2.303, 1.185, 2.523], [5.532, 3.79, 4.405], [2.03, 8.781, 12.171], [2.902, 2.61, 10.908], [13.002, 8.06, 8.105], [5.365, 13.092, 1.063], [13.453, 13.696, 0.989], [0.502, 1.629, 5.385], [3.96, 8.087, 9.218], [13.777, 10.193, 4.652], [0.173, 14.576, 12.039], [9.378, 13.672, 4.545], [7.55, 1.87, 11.115], [7.614, 11.19, 6.952], [7.013, 8.142, 11.784], [9.842, 12.65, 0.939], [10.657, 1.003, 13.324], [13.812, 10.507, 13.087], [7.506, 9.634, 0.688], [10.285, 1.431, 8.706]], "Se": [[6.824, 7.409, 14.254], [4.811, 0.542, 3.03], [10.588, 8.154, 11.635], [8.147, 4.552, 4.757], [11.869, 13.419, 13.688], [13.829, 4.525, 6.794], [5.533, 4.808, 2.004], [5.788, 0.245, 10.0], [14.337, 13.499, 7.703], [6.108, 13.382, 11.654], [5.578, 10.891, 14.181], [1.531, 0.52, 9.986], [2.869, 9.061, 5.204], [0.649, 11.851, 0.042], [11.329, 14.501, 2.892], [6.244, 2.127, 13.358], [5.273, 4.215, 12.659], [8.497, 12.964, 8.67], [13.982, 2.338, 3.128], [12.092, 14.56, 10.291], [3.441, 11.847, 2.312], [8.57, 0.119, 14.725], [0.019, 5.626, 1.146], [5.694, 5.766, 7.3], [14.571, 8.087, 13.412], [4.592, 2.458, 7.479], [6.484, 4.143, 10.491], [4.501, 10.198, 10.689]], "Te": [[5.298, 9.563, 4.418], [8.053, 9.022, 8.627], [7.922, 6.981, 6.686], [8.359, 12.11, 11.032], [12.709, 11.088, 1.638], [11.47, 3.989, 5.898], [11.593, 5.329, 14.218], [10.836, 7.949, 14.188], [4.814, 13.666, 5.101], [2.62, 3.883, 8.39], [1.137, 1.813, 13.914], [11.704, 1.215, 6.268], [13.546, 4.897, 3.257], [2.458, 5.995, 1.854], [1.598, 8.629, 3.041], [11.055, 7.345, 6.022], [9.101, 4.279, 13.589], [1.359, 12.267, 6.376], [12.188, 8.04, 3.613], [2.615, 12.561, 13.068], [3.77, 3.497, 0.668], [13.705, 3.166, 9.032], [8.454, 2.932, 1.326], [8.989, 5.468, 2.537], [7.294, 1.01, 6.612], [3.254, 0.212, 6.975], [8.983, 6.203, 10.995], [0.851, 3.969, 12.252]]}}, "notes_on_the_results": {"why_null": "Values of youngs_modulus_gpa, bulk_modulus_gpa and shear_modulus_gpa that aren't known to be sound are left out."}, "run_times": ["melt and quench on a learned NEP in LAMMPS, and an anneal on PET-MAD-S 1.6, of which only 4 hot melts are used here, 6 runs (100 atoms): 742 to 1,249 s each on 4 vCPUs (AMD EPYC, Intel Xeon).", "r²SCAN+rVV10 dynamics in the DFT code, for one of a quench's four stages, 16 runs (100 atoms): 267 to 467 s each on one H100.", "r²SCAN+rVV10 relaxation, 4 runs (100 atoms): 127 to 464 s each on 8 vCPUs (AMD EPYC, Intel Xeon).", "r²SCAN optical spectrum and HSE06 levels in the DFT code, 4 runs (100 atoms): 135 to 354 s each on 16 vCPUs (AMD EPYC, Intel Xeon).", "r²SCAN+rVV10 elastic constants in the DFT code, with the ions' moves proposed by the learned potential PET-MAD-S 1.6, 4 runs (100 atoms): 178 to 267 s each on 16 vCPUs (AMD EPYC, Intel Xeon).", "r²SCAN response to a field in the DFT code, 3 runs (100 atoms): 24 to 26 s each on one H100.", "r²SCAN+rVV10 force constants in the DFT code, along moves proposed by the learned potential PET-MAD-S 1.6, 3 runs (100 atoms): 162 to 184 s each on 16 vCPUs (AMD EPYC)."]}